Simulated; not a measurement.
{"formula": "PtInSn", "space_group": "F-43m", "property": "relaxed structure and formation energy", "method": {"name": "r²SCAN", "program": "our DFT code", "known_error": "On alloys and other crystals with few anions or none in our tests, it missed measured formation enthalpies by 0.05 eV per atom and volumes by 1.5% on average. Its competing phases and elements may have used one too. Put on one zero, their energies agreed within 0.13 meV per atom in nine of ten, but about one magnetic run in fifty ended in another state."}, "notes": ["A learned potential took the relaxation's first steps, and DFT finished it. No distortion of lower symmetry was looked for, except any that an order of spins or orbitals brings, so the crystal may be unstable against one.", "The values with spin–orbit coupling rest on a further run, with no atom moved. All the others leave it out. In our tests on six compounds, our DFT code and VASP differed by 0.01 eV per atom on average in the coupling's effect on the formation energy.", "The hull is built from a list of measured and predicted phases of these elements, in the same method. Most of those were relaxed by a learned potential and then loosely by DFT, which in a few left the potential's cell as it was.", "In our tests the cohesive energies of 22 transition metals missed by 0.4 eV per atom on average, and a compound carries its elements' errors in proportion.", "The states at the Fermi level are averaged over about 0.1 eV.", "The formation energy is relative to fcc Pt, tetragonal In and grey Sn.", "Our list of phases has no other structure of this formula, so none was compared.", "r²SCAN puts grey tin, the reference for Sn, about 0.1 eV per atom too far below white tin, the metal (against the real difference in Mehl et al., arXiv:2010.07168). So a metal's formation energy can be about 0.1 eV too high for each Sn atom, as our fit to measured intermetallics also finds, with a wide scatter. That changes its energy above the hull only where elemental Sn is a competing phase."], "values": {"formation_energy_eV_per_atom": -0.558, "energy_above_hull_meV_per_atom": 0, "cohesive_energy_eV_per_atom": 4.34, "band_gap_eV": 0.0, "states_at_fermi_level_per_eV_per_atom": 0.3, "unenhanced_sommerfeld_coefficient_mJ_per_K2_per_mol_of_atoms": 0.7, "density_g_per_cm3": 10.72, "volume_Å3_per_atom": 22.14, "magnetic_order": "none", "formation_energy_with_spin_orbit_eV_per_atom": -0.541, "band_gap_with_spin_orbit_eV": 0.0, "states_at_fermi_level_with_spin_orbit_per_eV_per_atom": 0.29, "dimensions_of_bonding": 3, "is_polar": false, "nearest_neighbours_Å": {"Pt–In": 2.78, "Pt–Sn": 2.78}, "neighbours": {"Pt": "4 In at 2.78 Å and 4 Sn at 2.78 Å", "In": "4 Pt at 2.78 Å and 6 Sn at 3.21 Å", "Sn": "4 Pt at 2.78 Å and 6 In at 3.21 Å"}, "lowest_mixture_of_other_formulas": [{"formula": "Pt3In2Sn4", "space_group": "Imm2", "share_of_atoms": 0.667, "formation_energy_eV_per_atom": -0.529, "structure_is_from": "our own calculations"}, {"formula": "Pt3In5Sn", "space_group": "C2/c", "share_of_atoms": 0.333, "formation_energy_eV_per_atom": -0.594, "structure_is_by_analogy": true}], "energy_above_that_mixture_meV_per_atom": -8}, "structure": {"cell": {"a": 6.429}, "sites": [["Pt", "4a", 0, 0, 0], ["In", "4c", 0.25, 0.25, 0.25], ["Sn", "4d", 0.75, 0.75, 0.75]], "relaxed_in": "r²SCAN", "before_relaxation": {"source": "a calculated one from the Open Quantum Materials Database", "space_group": "F-43m", "cell": {"a": 6.493}, "sites": [["Pt", "4a", 0, 0, 0], ["In", "4c", 0.25, 0.25, 0.25], ["Sn", "4d", 0.75, 0.75, 0.75]]}}, "notes_on_the_results": {"notes": ["The relaxed crystal is itself among the listed phases, one from OQMD.", "No lower state came from starting with parallel spins."]}, "run_times": {"relaxation_and_ground_state": ["The learned potential PET-MAD, first guess at the structure, which DFT may not use (3 atoms): 13 s on 4 vCPUs (AMD EPYC).", "Our DFT code, r²SCAN single point, 4 runs (3 atoms): from 5 s (5×5×5 k-mesh, spin-polarised) to 6 s (8×8×8 k-mesh, light settings) on 4 vCPUs (AMD EPYC), summing to 22 s.", "Our DFT code, r²SCAN relaxation, 2 runs (3 atoms, 4 steps): 6 s (8×8×8 k-mesh) and 14 s (15×15×15 k-mesh) on 4 vCPUs (AMD EPYC).", "Our DFT code, r²SCAN single point with band energies (3 atoms, 9×9×9 k-mesh, bands at 132 k-points): 10 s on 4 vCPUs (AMD EPYC).", "Our DFT code, r²SCAN single point with density of states (3 atoms, 13×13×13 k-mesh): 10 s on 4 vCPUs (AMD EPYC).", "Our DFT code, r²SCAN+SOC single point with density of states (3 atoms, 13×13×13 k-mesh): 10 s on 16 vCPUs (AMD EPYC).", "Together these used 7.7 vCPU-minutes."]}}